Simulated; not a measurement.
{"material": "amorphous Ho₀.₉Ta₀.₁O₁.₆ on 4H-SiC", "family": "amorphous insulators on GaN and silicon carbide", "design": {"channel": "4H-SiC", "host": "Ho", "guest": "Ta", "share": 0.1, "nitrogen": 0}, "what": "one cell of amorphous Ho₀.₉Ta₀.₁O₁.₆", "formula": "Ho34Ta4O61", "method": "Quenched from the melt with the learned potential PET-MAD, which also gave the vibrations, and relaxed with its cell in r²SCAN (our DFT code). The gap with vibrations is from one snapshot, so its difference from the gap at rest is noisy. A gap is at Γ. It passes over one filled level for every 20 anions, and up to as many empty ones that are spread over fewer than ten atoms. The optical permittivity is from r²SCAN in VASP.", "check_against_measurements": {"summary": "Barriers for holes were compared with 18 photoemission values from three groups, mostly of simple oxides on GaN. A change of insulator within one group's values was 0.63 eV off, against 1.03 eV for predicting no change, but among the metal oxides alone it was hardly better than predicting no change. Barriers for electrons failed the same check (1.6 eV off, no better than no change), and oxynitrides, the interface's own dipole and the other properties are unchecked.", "properties": {"barrier for holes": {"bar": "missed, with an error in a change of 0.63 eV, where 0.5 was allowed and predicting no change gives 1.03", "least_change_taken_as_resolved": "0.65 eV"}}, "failed": {"barrier for electrons": "an error in a change of 1.63 eV, against a bar of 0.50 and 1.60 for predicting no change"}}, "known_limit": "Against 12 measured cases on GaN and SiC, ten of this method's conduction edges were within about 0.8 eV, as often high as low. MgO's was about 3 eV too low, and that of an oxide of Al and Ti 1.5 eV too high. So a change in the barrier for electrons between insulators was no better than predicting none. Where our DFT code holds a lanthanide's 4f shell in the core, it uses pslibrary's PAW files with an added f projector. That projector was set by agreement with VASP, so a repeat in VASP isn't wholly independent.", "caveats": ["The learned potential treated Ho as Y. DFT has Ho with its 4f shell in the core, so the edges leave out any 4f levels.", "By our own rule, a cell is partly crystallised if its cations' strongest Bragg peak is over half a perfect crystal's. Glassy ones have 0.15 to 0.4 of it, and some lie between.", "The hybrid's gaps of these glasses can miss those of real films by about 2 eV either way. Silica's is 9.9 eV against a measured 8.9 (Afanas'ev and Stesmans, 2000), and MgO's barriers on GaN are 2.3 eV for holes and 0.1 for electrons, against a measured 1.2 and 2.8 (Supardan and colleagues, 2019)."], "quench_ps": 13.8, "partly_crystallised": false, "density_g_cm3": 8.119, "optical_permittivity_zz": 3.735, "gap_ev": {"r2scan": 4.105, "hse06": 5.116, "dielectric_dependent_pbe0": 6.01, "dielectric_dependent_pbe0_with_vibrations": 5.659}, "cations": {"Ho": {"anions_around": 6.147, "median_bond_angstrom": 2.265}, "Ta": {"anions_around": 5.25, "median_bond_angstrom": 1.949}}, "largest_force_left_ev_angstrom": 0.02, "structure_from_learned_potential": {"lattice_angstrom": [[11.531, 0.0, 0.0], [0.0, 11.531, 0.0], [0.0, 0.0, 11.531]], "sites_fractional": [["Ho", 0.8436, 0.1075, 0.1845], ["O", 0.2753, 0.3645, 0.2347], ["O", 0.0132, 0.1542, 0.2354], ["Ta", 0.8109, 0.9549, 0.9514], ["Ho", 0.3793, 0.1917, 0.3039], ["Ho", 0.6349, 0.7778, 0.4987], ["Ho", 0.103, 0.1278, 0.4036], ["Ho", 0.3059, 0.4964, 0.7117], ["O", 0.8712, 0.6616, 0.2501], ["O", 0.2552, 0.1383, 0.5219], ["O", 0.6529, 0.5318, 0.3035], ["Ho", 0.1161, 0.097, 0.0789], ["O", 0.4664, 0.0345, 0.8839], ["O", 0.0691, 0.8229, 0.2006], ["O", 0.4785, 0.1206, 0.1646], ["Ho", 0.9969, 0.6831, 0.0805], ["Ho", 0.8022, 0.3768, 0.9695], ["O", 0.9998, 0.8299, 0.6796], ["Ho", 0.0161, 0.3436, 0.2173], ["Ta", 0.2718, 0.5286, 0.2292], ["O", 0.7022, 0.3115, 0.6182], ["O", 0.8477, 0.4061, 0.3233], ["O", 0.8561, 0.583, 0.7543], ["O", 0.1428, 0.5502, 0.123], ["Ho", 0.9124, 0.9692, 0.595], ["Ho", 0.5407, 0.2842, 0.7444], ["O", 0.7022, 0.0405, 0.0542], ["O", 0.526, 0.3094, 0.379], ["Ho", 0.8361, 0.2079, 0.7209], ["Ho", 0.6942, 0.5073, 0.6768], ["Ho", 0.7449, 0.6801, 0.9013], ["O", 0.8943, 0.5427, 0.9885], ["Ta", 0.8183, 0.5573, 0.364], ["O", 0.2244, 0.1358, 0.8961], ["Ho", 0.5246, 0.4816, 0.9652], ["Ho", 0.6038, 0.993, 0.2523], ["O", 0.1077, 0.2818, 0.0619], ["Ho", 0.3787, 0.9962, 0.5445], ["O", 0.4924, 0.0584, 0.4012], ["O", 0.6665, 0.4421, 0.8499], ["Ho", 0.2444, 0.8768, 0.2302], ["O", 0.1701, 0.3583, 0.6763], ["O", 0.3271, 0.8168, 0.8695], ["O", 0.0015, 0.9752, 0.4308], ["O", 0.5046, 0.1332, 0.6399], ["Ho", 0.1578, 0.7753, 0.7512], ["Ho", 0.6779, 0.3408, 0.247], ["O", 0.298, 0.8655, 0.4182], ["O", 0.4959, 0.4444, 0.6592], ["O", 0.8708, 0.8047, 0.9859], ["O", 0.1033, 0.6911, 0.9152], ["O", 0.9194, 0.3356, 0.8285], ["Ho", 0.5576, 0.1698, 0.0024], ["O", 0.4117, 0.5694, 0.32], ["O", 0.9397, 0.035, 0.0292], ["Ho", 0.6262, 0.0057, 0.7445], ["Ho", 0.4672, 0.7359, 0.7377], ["O", 0.2308, 0.0755, 0.2574], ["O", 0.4131, 0.5911, 0.8517], ["O", 0.6441, 0.68, 0.7364], ["O", 0.8401, 0.0175, 0.8033], ["O", 0.7417, 0.0615, 0.5971], ["O", 0.3083, 0.4872, 0.5201], ["O", 0.2991, 0.6962, 0.6556], ["O", 0.8431, 0.293, 0.1329], ["O", 0.9577, 0.5631, 0.4574], ["Ho", 0.1197, 0.4561, 0.5066], ["O", 0.7028, 0.1587, 0.3088], ["Ho", 0.3165, 0.6841, 0.4661], ["Ho", 0.2804, 0.6501, 0.9807], ["O", 0.8279, 0.8132, 0.4995], ["Ho", 0.0242, 0.5014, 0.8301], ["O", 0.3731, 0.5025, 0.081], ["Ho", 0.1709, 0.1734, 0.6961], ["O", 0.9997, 0.1398, 0.6322], ["O", 0.4366, 0.3055, 0.9083], ["O", 0.7879, 0.9399, 0.2535], ["Ho", 0.4915, 0.4747, 0.4677], ["O", 0.2494, 0.9555, 0.0389], ["O", 0.6155, 0.6337, 0.0375], ["Ho", 0.9215, 0.6745, 0.6073], ["O", 0.6729, 0.1821, 0.8394], ["O", 0.2532, 0.978, 0.7276], ["O", 0.5286, 0.887, 0.6266], ["O", 0.3321, 0.7129, 0.164], ["Ta", 0.3122, 0.9876, 0.8879], ["O", 0.6209, 0.3417, 0.0696], ["O", 0.7367, 0.597, 0.5085], ["Ho", 0.6282, 0.1731, 0.4897], ["O", 0.5769, 0.8109, 0.3153], ["O", 0.2101, 0.4766, 0.8862], ["Ho", 0.2673, 0.3478, 0.001], ["O", 0.4954, 0.6608, 0.5299], ["O", 0.0902, 0.5926, 0.6704], ["Ho", 0.921, 0.8434, 0.3255], ["O", 0.0792, 0.3169, 0.3939], ["O", 0.6782, 0.8725, 0.8822], ["Ho", 0.5351, 0.663, 0.208], ["O", 0.1827, 0.5844, 0.356]]}, "structure_after_r2scan": {"lattice_angstrom": [[11.419, 0.037, 0.148], [0.037, 11.514, -0.048], [0.148, -0.048, 11.369]], "sites_fractional": [["Ho", 0.8431, 0.1077, 0.1808], ["O", 0.2732, 0.365, 0.2414], ["O", 0.009, 0.1532, 0.2413], ["Ta", 0.8172, 0.9562, 0.9464], ["Ho", 0.3756, 0.1913, 0.314], ["Ho", 0.6335, 0.7814, 0.4931], ["Ho", 0.0982, 0.1283, 0.4099], ["Ho", 0.3072, 0.4961, 0.7118], ["O", 0.8716, 0.6619, 0.251], ["O", 0.2593, 0.1418, 0.5169], ["O", 0.6483, 0.5325, 0.3051], ["Ho", 0.1193, 0.0979, 0.0837], ["O", 0.4688, 0.0342, 0.8849], ["O", 0.07, 0.8224, 0.1979], ["O", 0.4778, 0.124, 0.1672], ["Ho", 0.9962, 0.6825, 0.08], ["Ho", 0.8033, 0.3789, 0.9691], ["O", 0.9972, 0.8274, 0.6819], ["Ho", 0.0106, 0.34, 0.2232], ["Ta", 0.2702, 0.5277, 0.233], ["O", 0.7043, 0.3095, 0.6144], ["O", 0.841, 0.4034, 0.3244], ["O", 0.8551, 0.5811, 0.7547], ["O", 0.1444, 0.5555, 0.1251], ["Ho", 0.9139, 0.9663, 0.5951], ["Ho", 0.5427, 0.2849, 0.7435], ["O", 0.7045, 0.0419, 0.05], ["O", 0.5243, 0.3092, 0.3825], ["Ho", 0.8368, 0.2079, 0.7154], ["Ho", 0.696, 0.5045, 0.6773], ["Ho", 0.7477, 0.683, 0.9004], ["O", 0.8957, 0.5418, 0.9877], ["Ta", 0.8152, 0.5568, 0.3644], ["O", 0.2227, 0.1357, 0.8948], ["Ho", 0.5256, 0.4828, 0.9625], ["Ho", 0.6022, 0.9954, 0.2501], ["O", 0.1095, 0.2815, 0.0682], ["Ho", 0.3786, 0.9947, 0.5463], ["O", 0.4932, 0.0582, 0.4023], ["O", 0.6662, 0.4279, 0.8457], ["Ho", 0.2429, 0.8789, 0.2337], ["O", 0.1676, 0.3597, 0.678], ["O", 0.3247, 0.817, 0.867], ["O", 0.0088, 0.967, 0.4304], ["O", 0.5033, 0.1325, 0.6409], ["Ho", 0.1561, 0.7758, 0.7532], ["Ho", 0.6738, 0.3405, 0.2466], ["O", 0.2999, 0.8653, 0.4211], ["O", 0.4971, 0.4456, 0.6585], ["O", 0.8733, 0.8053, 0.986], ["O", 0.1036, 0.6897, 0.9144], ["O", 0.9206, 0.334, 0.8245], ["Ho", 0.5577, 0.1725, 0.0023], ["O", 0.4101, 0.5731, 0.3204], ["O", 0.9462, 0.034, 0.0265], ["Ho", 0.6265, 0.0067, 0.7425], ["Ho", 0.4657, 0.7338, 0.7343], ["O", 0.2284, 0.0762, 0.2604], ["O", 0.412, 0.5906, 0.8528], ["O", 0.6394, 0.6708, 0.7457], ["O", 0.8505, 0.0214, 0.7978], ["O", 0.7433, 0.0611, 0.5936], ["O", 0.3104, 0.4859, 0.5192], ["O", 0.2967, 0.6904, 0.6584], ["O", 0.8418, 0.2918, 0.1311], ["O", 0.9536, 0.5563, 0.459], ["Ho", 0.1204, 0.4563, 0.5091], ["O", 0.7002, 0.1592, 0.3055], ["Ho", 0.3146, 0.6848, 0.4683], ["Ho", 0.2797, 0.6509, 0.983], ["O", 0.828, 0.8128, 0.5003], ["Ho", 0.0257, 0.499, 0.827], ["O", 0.3724, 0.5021, 0.0821], ["Ho", 0.1713, 0.175, 0.6939], ["O", 0.0046, 0.1384, 0.6212], ["O", 0.4372, 0.3044, 0.9093], ["O", 0.7879, 0.9431, 0.2554], ["Ho", 0.4941, 0.4786, 0.4661], ["O", 0.2534, 0.9583, 0.042], ["O", 0.6186, 0.6305, 0.0357], ["Ho", 0.9208, 0.6742, 0.6074], ["O", 0.6731, 0.1785, 0.8342], ["O", 0.255, 0.9789, 0.7233], ["O", 0.5293, 0.8868, 0.6266], ["O", 0.3373, 0.7199, 0.1619], ["Ta", 0.313, 0.9885, 0.8869], ["O", 0.6194, 0.3432, 0.0687], ["O", 0.7316, 0.6008, 0.5098], ["Ho", 0.6282, 0.1732, 0.4888], ["O", 0.5777, 0.8129, 0.3125], ["O", 0.2091, 0.476, 0.8879], ["Ho", 0.2675, 0.3503, 0.003], ["O", 0.4941, 0.6651, 0.5315], ["O", 0.0886, 0.5929, 0.6675], ["Ho", 0.9202, 0.8443, 0.324], ["O", 0.0722, 0.3164, 0.3998], ["O", 0.6866, 0.873, 0.8734], ["Ho", 0.5328, 0.6665, 0.2061], ["O", 0.1798, 0.5885, 0.3629]]}, "run_times": ["r²SCAN and HSE06 on the channel's crystal in our DFT code (8 atoms): 8 s on 16 vCPUs (Intel Xeon).", "melt, quench and vibrations of the glass with PET-MAD, 6 runs (99 atoms): 1,406 to 3,308 s each on 4 vCPUs (AMD EPYC).", "r²SCAN relaxation of the glass in our DFT code, 6 runs (99 atoms): 141 to 922 s each on 16 vCPUs (Intel Xeon).", "levels of the glass in our DFT code, once with HSE06 and twice with dielectric-dependent PBE0, 6 runs (99 atoms): 280 to 731 s each on 16 vCPUs (Intel Xeon).", "melt and quench of the insulator on the channel with PET-MAD, 10 runs (268 atoms): 1,017 to 1,616 s each on 16 vCPUs (AMD EPYC).", "r²SCAN relaxation of the stack in our DFT code, 10 runs (364 atoms): 247 to 545 s each on 16 vCPUs (Intel Xeon)."]}